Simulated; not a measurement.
{"formula": "Y3AgAl3Si2", "space_group": "P-62m", "property": "plasma frequency and Fermi velocity", "method": {"name": "r²SCAN", "program": "The DFT code and BoltzTraP2 26.3.1", "known_error": "In our tests on 28 metals, its plasma frequencies missed the measured ones by 13% in the median and were mostly too high, most of all in the magnets Fe and FeSn, at 1.7 and 2.6 times the measured."}, "notes": ["BoltzTraP2 interpolated the bands from 112 irreducible k-points. The sums over the Fermi surface are at 300 K, without spin–orbit coupling. The plasma frequency is Drude's, unscreened. All electrons are taken to have one mean free path λ, which isn't calculated. Correlations that make electrons heavier are left out."], "structure": {"cell": {"a": 6.956, "c": 4.272}, "sites": [["Y", "3f", 0.4168, 0, 0], ["Ag", "1a", 0, 0, 0], ["Al", "3g", 0.7566, 0, 0.5], ["Si", "2d", "1/3", "2/3", 0.5]], "relaxed_in": "r²SCAN", "starting_structure": "a calculated one from the Alexandria database"}, "values": {"plasma_frequency_eV": 3.36, "rms_fermi_velocity_1e5_m_per_s": 4.63, "resistivity_times_mean_free_path_1e-16_ohm_m2": 21.2, "lowest_plasma_frequency_eV": 2.54, "highest_plasma_frequency_eV": 3.7, "resistivity_times_mean_free_path_along_best_axis_1e-16_ohm_m2": 17.9, "resistivity_times_mean_free_path_along_worst_axis_1e-16_ohm_m2": 33.8}, "ground_state": {"method": "r²SCAN", "program": "dft", "energy_above_hull_meV_per_atom": 10, "magnetic_order": "none"}, "notes_on_the_results": {"notes": ["The plasma frequency is 3.70 eV in the ab plane and 2.54 along c, with a root mean square of 3.36. On their own k-mesh, these sums have 0.40 states per eV and atom at the Fermi level.", "The resistivity times λ is 17.9 × 10⁻¹⁶ Ω m² in the ab plane and 33.8 along c, with a harmonic mean of 21.2."]}, "run_times": {"this_property": ["r²SCAN single point with band energies, 2 runs (9 atoms, 324 k-points): 18 s (bands at 48 k-points) and 22 s (bands at 112 k-points) on 4 vCPUs (AMD EPYC).", "r²SCAN single point with band energies (9 atoms, 324 k-points, bands at 320 k-points): 14 s on 16 vCPUs (AMD EPYC).", "BoltzTraP2, band interpolation and Boltzmann transport, 2 runs (9 atoms, 5 bands): 3 s (48 irreducible k-points) and 5 s (112 irreducible k-points) on 4 vCPUs (AMD EPYC).", "Together these used 6.9 vCPU-minutes."]}}